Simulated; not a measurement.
{"formula": "FeNi3", "space_group": "Pm-3m", "property": "the elastic constants, and the bulk, shear and Young's moduli", "method": {"name": "small strains, starting from the crystal as relaxed in RPBE", "program": "our DFT code", "run_in": "RPBE", "as_run": ["Our DFT code strained the relaxed crystal, in RPBE."], "in_general": "The cell is strained slightly along each independent direction, its atoms are relaxed, and the elastic constants are read from the stresses, in the ground state's own method and magnetic order. The moduli are Hill's means for a dense polycrystal at 0 K. They say how a perfect crystal gives at first, and nothing of when it yields or breaks. Our DFT code, VASP or ABINIT gives the forces and stresses, and our own scripts fit the constants to them. Outside our DFT code they also relax the atoms, and they correct VASP's stress for its cutoff."}, "notes": ["Our DFT code strained the relaxed crystal, in RPBE."], "structure": {"cell": {"a": 3.579}, "sites": [["Fe", "1a", 0, 0, 0], ["Ni", "3c", 0, 0.5, 0.5]], "relaxed_in": "RPBE", "starting_structure": "a measured one from the Crystallography Open Database"}, "values": {"bulk_modulus_in_GPa": 177, "shear_modulus_in_GPa": 90, "Young's_modulus_in_GPa": 231}, "notes_on_the_results": {"notes": ["Elastic constants in GPa (atoms relaxed under strains of about 2%): C₁₁ = 253, C₁₂ = 139, C₄₄ = 122.", "A polycrystal, by Hill's mean: bulk modulus 177 GPa, shear modulus 90.1 GPa, Young's modulus 231 GPa, Poisson's ratio 0.28."]}, "run_times": {"this_calculation": ["Our DFT code, RPBE relaxation in a fixed cell for the elastic constants, 3 runs (4 atoms, 21×21×21 k-mesh, spin-polarised, 1 step): 14 to 58 s each on 16 vCPUs, summing to 1.8 min."]}}